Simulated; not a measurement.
{"formula": "Y4Pt3Cu", "space_group": "Pm", "property": "optical response and colour of a metal", "method": {"name": "r²SCAN", "program": "dft", "known_error": "In our tests on 21 metals, its reflectance near 633 nm missed the measured one by 4 percentage points in the median, but by 19 to 28 in copper, TiN and AuAl₂, and in an earlier test by 38 in VN."}, "notes": ["The spectrum is that of independent particles, without local fields or spin–orbit coupling. The free electrons' damping isn't calculated, but taken as 0.1 eV. The transitions between bands are smeared by 0.1 eV, and their lifetimes, which would smooth peaks and dips, are left out.", "A reflectance is a flat surface's at normal incidence, and the colour is that of its mirror reflection in daylight. They and ε are means over polarisations. The film is free-standing and has that mean ε, and the sunlight is AM1.5G. The sphere is far smaller than the wavelength, and a value for a range is a mean over photon energy. The dip is the lowest clear local minimum from 390 to 750 nm, and its place is only rough.", "The lowest plasmon is taken as the first energy at which ε₁ rises through zero with an ε₂ under 2, or under 5 if that zero is sharp. The strongest peak of energy loss can lie far higher. Over 8 eV ε₁ often grazes zero, so the plasmon can be many eV wide, and another zero could have counted. Its energy hasn't been tested against measurement."], "values": {"unscreened_plasma_energy_of_free_electrons_eV": 3.43, "least_unscreened_plasma_energy_over_polarisations_eV": 2.8, "polarisation_of_plasmon_and_onset": "in the direction in which the crystal conducts best", "lowest_plasmon_eV": 12.47, "interband_onset_eV": null, "reflectance_percent": {"450 nm": 45, "550 nm": 43, "633 nm": 49, "650 nm": 51}, "permittivity_at_633_nm": {"ε1": -2.0, "ε2": 12}, "dip_in_reflectance": {"wavelength_nm": 560, "reflectance_percent": 43}, "interband_ε2": {"0.5 eV": 54, "0.75 eV": 50, "1 eV": 39, "1.25 eV": 26, "1.5 eV": 19, "2 eV": 12, "3 eV": 12, "5 eV": 7.0}, "plasmonic_quality_−ε1/ε2_at_633_nm": 0.17, "colour_CIELAB": {"L*": 72, "a*": 4, "b*": -1, "C*": 4}, "sunlight_absorbed_by_an_opaque_piece_percent": 43, "daylight_through_a_10_nm_film_percent": 36, "width_of_hyperbolic_range_eV": 0.0, "absorption_of_a_small_sphere_in_water_um2_per_um3": {"400 to 700 nm": 19, "700 to 1350 nm": 6.5}, "mean_interband_ε2_from_800_to_2500_nm": 37}, "structure": {"cell": {"a": 5.54, "b": 4.479, "c": 7.09, "beta": 90.33}, "sites": [["Y", "1a", 0, 0, 0], ["Y", "1a", 0.225, 0, 0.4887], ["Y", "1b", 0.502, 0.5, 0.8615], ["Y", "1b", 0.7154, 0.5, 0.359], ["Pt", "1a", 0.514, 0, 0.1306], ["Pt", "1a", 0.7315, 0, 0.644], ["Pt", "1b", 0.2007, 0.5, 0.2214], ["Cu", "1b", 0.9941, 0.5, 0.7122]], "relaxed_in": "r²SCAN", "starting_structure": "a calculated one, made by putting other elements into a structure from the Materials Project or the Crystallography Open Database and relaxing it with the learned potential PET-OMat"}, "ground_state": {"method": "r²SCAN", "program": "dft", "energy_above_hull_meV_per_atom": 0, "magnetic_order": "none"}, "notes_on_the_results": {"notes": ["The free electrons' plasma energy is 3.43 eV (3.8 along c, 3.6 along b and 2.8 along a). The plasmon is given for light polarised in the direction in which the crystal conducts best. That polarisation's ε₁ first rises through zero at 3.76 eV, but with an ε₂ of 7.4 that is too damped to count as a plasmon. The lowest zero that is sharp, or has little loss, is the plasmon at 12.47 eV.", "For light polarised in the direction in which the crystal conducts best, the ε₂ of the transitions between bands is already over 1 at 0.3 eV, the lowest energy that is looked at, so no onset is given. A clear window, in which it stays under 1 just above the plasmon, is looked for only where the plasmon lies under 5 eV.", "At 633 nm, depending on the polarisation, the reflectance runs from 44 to 52%, a contrast of 8 points.", "The absorption of a small sphere of it in water has no strong, clear peak between 0.5 and 5 eV, but rises to 70 μm² per μm³ by 5 eV. The sphere's plasmon needs ε₁ near −3.5 and a small ε₂.", "From 2.05 eV to 3.46 eV, ε₁ is negative for one polarisation and positive for another, and that is the widest of several such stretches. But to count as hyperbolic it has to be larger in size than ε₂ in both, and no such range is 0.05 eV wide. Within that stretch it comes nearest at 2.36 eV, where ε is −1.9 + 12i nearly perpendicular to the ab plane and 4.0 + 10i along b."]}, "run_times": {"this_property": ["r²SCAN single point with independent-particle optics (8 atoms, 320 k-points, 86 empty bands, k·p interpolation between the k-points): 23 min on 16 vCPUs (AMD EPYC)."]}}